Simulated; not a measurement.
{"formula": "ZrI4", "space_group": "C2/c", "property": "large polarons", "method": {"name": "r²SCAN+rVV10, by Fröhlich's model and Feynman's solution of it, from the band masses, the Born charges and the vibrations at Γ, with the response to a field in r²SCAN", "program": "dft", "known_error": "In our tests on six simple semiconductors and halides, the electrons' coupling lay within 20% of the value that follows from measurements in five (listed by Devreese, arXiv:cond-mat/0004497) and was half of it in CuCl (whose measured phonon we took from memory), and holes, edges of d or f bands and compounds of Pb, Bi or Po weren't tested."}, "notes": ["Spin–orbit coupling is left out. Where an edge is made of the levels of I, other than s levels, it can change that carrier's mass severalfold, and the other values change with the mass.", "Masses are in electron masses, at the polar phonons' energy from each band edge, and α is the Fröhlich coupling. The model leaves out short-range forces, which can trap a carrier whatever its α.", "Here k is in the reciprocal vectors of the cell that is given.", "The remaining notes are on the crystal's structure and ground state.", "The gap of a halide in r²SCAN+rVV10 is typically 25 to 35% too narrow, by our tests.", "With spin–orbit coupling a gap in r²SCAN+rVV10 is usually too narrow, so it needn't be nearer the real one than the gap without."], "caution": "Some of these results are doubtful; see the notes after them.", "structure": {"cell": {"a": 11.826, "b": 11.837, "c": 12.982, "beta": 116.33}, "sites": [["Zr", "8f", 0.078, 0.1398, 0.1247], ["I", "8f", 0.0537, 0.3681, 0.1159], ["I", "8f", 0.0639, 0.117, 0.6207], ["I", "8f", 0.1754, 0.1172, 0.3705], ["I", "8f", 0.1882, 0.3756, 0.8652]], "relaxed_in": "r²SCAN+rVV10", "starting_structure": "a calculated one from the Materials Cloud three-dimensional crystals database, as copied in the data set Massive Atomic Diversity"}, "values": {"electron_frohlich_coupling": null, "electron_polaron_binding_meV": null, "electron_polaron_mass_m_e": null, "hole_frohlich_coupling": 2.39, "hole_polaron_binding_meV": 51, "hole_polaron_mass_m_e": 3.2, "mean_longitudinal_polar_phonon_meV": 21}, "ground_state": {"method": "r²SCAN+rVV10", "program": "dft", "energy_above_hull_meV_per_atom": 0, "magnetic_order": "none"}, "notes_on_the_results": {"notes": ["ε∞ is 5.02 and ε₀ is 7.50, and 1/ε∞ − 1/ε₀, as a mean over directions, is 0.0631. The longitudinal polar modes that screen most lie between 9 and 30 meV. One mean stands for them only roughly.", "Electrons, at Γ: the conductivity mass is 1.4, and α uses ⟨√m⟩² = 1.5. Summed over the polar modes, α is 2.01, and with a mean phonon of 21 meV the length √(ħ/2mω) is 11.1 Å. The polaron is bound by 43.2 meV, and its mass is 2.1. With the band's anisotropy, the coupling is taken to add to the polaron's mass as α = 2.27 would in a round band. By direction and band, the masses run from about 0.75 to 2.6 or more, so one mass stands for them only roughly. None of these numbers for the electrons counts as a value, since in r²SCAN+rVV10 another valley at a point near k = (0.6, 0, −0.41), or a flat stretch of the band, lies within 0.05 eV of their edge, and the model leaves that out.", "Holes, at Γ: the conductivity mass is 1.9, and α uses ⟨√m⟩² = 1.9, over 3 bands. Summed over the polar modes, α is 2.39, and with a mean phonon of 21 meV the length √(ħ/2mω) is 9.8 Å. The polaron is bound by 51.1 meV, and its mass is 3.2. With the band's anisotropy, the coupling is taken to add to the polaron's mass as α = 2.68 would in a round band. The bands' mixing, which is left out, would make the polaron heavier. By direction and band, the masses run from about 0.53 to 8.4 or more, so one mass stands for them only roughly.", "The remaining notes are on the crystal's structure and ground state.", "The ground state's band edges weren't searched for again with spin–orbit coupling, so its gap with that may be too wide."]}, "run_times": {"this_property": ["r²SCAN+rVV10 finite-difference Γ-point phonons with their ground state (20 atoms, 24 k-points): 6.0 min on 16 vCPUs (Intel Xeon).", "r²SCAN DFPT permittivity and Born charges with their ground state (20 atoms, 24 k-points, further k-points of its own for the field's response): 55 s on 16 vCPUs (Intel Xeon).", "r²SCAN+rVV10 single point with band energies, 4 runs (20 atoms, 12 k-points): from 21 s (bands at 10 k-points) to 1.9 min (bands at 105 k-points) on 16 vCPUs (Intel Xeon), summing to 3.0 min.", "Together these used 2.6 vCPU-hours."]}}